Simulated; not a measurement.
{"formula": "La5In2Bi", "space_group": "I4/mcm", "property": "orbital make-up of the electronic states", "method": {"name": "r²SCAN, with Löwdin's projections of the states", "program": "our DFT code", "known_error": "In our tests on 61 crystals, our DFT code and VASP agreed within 0.05 eV on a centre and 1 point on a share nine times in ten, but another choice of orbitals often changes a share by 10 to 60% of itself, and typically moves a centre by 0.1 eV, or by 0.3 for an early metal's d and 0.7 for a metal's p."}, "notes": ["Our DFT code projects the states on free atoms' orbitals, made orthogonal by Löwdin's method, and our own script averages over energy, so counts and shares are approximate.", "The values leave out spin–orbit coupling.", "The remaining notes are on the crystal's structure and ground state.", "r²SCAN can give a metal moments that are too large, or that the real one lacks, and can choose the wrong order."], "caution": "The crystal's structure or ground state is in some doubt; see the notes after the results.", "structure": {"cell": {"a": 8.841, "c": 13.768}, "sites": [["La", "4c", 0, 0, 0], ["La", "16l", 0.1652, 0.6652, 0.1512], ["In", "8h", 0.3706, 0.8706, 0], ["Bi", "4a", 0, 0, 0.25]], "relaxed_in": "r²SCAN", "starting_structure": "a calculated one from the Alexandria database"}, "values": {"filled_shells": null, "shares_at_the_fermi_level_percent": null}, "ground_state": {"method": "r²SCAN", "program": "our DFT code", "energy_above_hull_meV_per_atom": 22, "magnetic_order": "ferromagnetic", "kind_of_order_is_decided_in_this_method": false}, "notes_on_the_results": {"notes": ["A run for this analysis departs from the ground state's: a moment differs by 0.25 μB. So one of the two isn't converged, or they are in different states. For that reason its figures, which follow, don't count as the crystal's values. Filled states per atom, of the shells that this analysis covers, with their centre, and in brackets their mean energies around the 10% and the 90% mark: La 5d, 2.1 electrons at −1.40 eV (−4.29 to −0.18); La 4f, 0.1 electrons at −1.00 eV (−3.12 to −0.13); In 5s, 1.2 electrons at −5.31 eV (−6.06 to −3.85); In 5p, 2.1 electrons at −1.28 eV (−2.96 to −0.48); Bi 6s, 1.6 electrons at −11.03 eV (−11.14 to −10.87); Bi 6p, 3.6 electrons at −2.68 eV (−3.21 to −1.47). Energies are from the Fermi level, and states are counted down to −12 eV, or −17 for La 5d, In 5s, In 5p, Bi 6s and Bi 6p. A shell may have gaps between its marks, and a little weight in a distant band can pull either one far out. The d shell of La is wide enough to take in part of its neighbours' states, so its count can be too high. The f shell of La is empty in the free atom, so what is counted in it is mixed in from other states, and depends much on the projection.", "A run for this analysis departs from the ground state's: a moment differs by 0.25 μB. So one of the two isn't converged, or they are in different states. For that reason its figures, which follow, don't count as the crystal's values. States at the Fermi level, per eV and per atom of each element: La 5d 1.099, La 4f 0.093, In 5s 0.024, In 5p 0.228, Bi 6s 0.008 and Bi 6p 0.088. So the states there are 78% La 5d, 7% La 4f, 1% In 5s, 6% In 5p, 1% Bi 6p and 7% in other orbitals. The d shell of La is wide enough to take in part of its neighbours' states, so its share can be too high. The f shell of La is empty in the free atom, so its share depends much on the projection. All the states, of both spins, per eV and atom: 0.880 at the Fermi level. Below it they average 0.946 over 0.3 eV and 0.896 over 1.5 eV, and above it 1.291 and 1.493. Within 1.5 eV of the Fermi level, and averaged over about 0.1 eV, that density is highest (3.63) at the upper end of that range. It is lowest (0.60) at −1.35 eV.", "The remaining notes are on the crystal's structure and ground state.", "The magnetic order is undecided, since the lowest states are too close to rank with confidence."]}, "run_times": {"this_property": ["Our DFT code, r²SCAN single point with density of states, 4 runs (16 atoms, 10×10×10 k-mesh for the density of states, spin-polarised): from 2.9 min (5×5×5 k-mesh) to 6.6 min (8×8×8 k-mesh) on 16 vCPUs (AMD EPYC), summing to 17 min."]}}